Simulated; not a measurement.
{"formula": "C9H20O4S2", "space_group": "P-1", "property": "electric field gradients and quadrupole couplings", "method": {"name": "r²SCAN+rVV10", "program": "dft", "known_error": "In our tests on 74 crystals, 83 quadrupole couplings of various elements lay typically 10% from the measured ones, and within 25% four times in five, though small ones can be far off."}, "notes": ["The gradients are for atoms at rest. Vzz is the tensor's principal value of largest size. A coupling is the size of eQVzz/h, for the isotope's tabulated quadrupole moment Q (Stone, IAEA, INDC(NDS)-0833, 2021). A site's number counts its element's sites in the structure's order.", "Our tests had no ²H. Where water or a CH₃, NH₃ or NH₄ group turns, a measured coupling is an average, and can be far smaller.", "The remaining notes are on the crystal's structure and ground state.", "In a crystal of molecules, the gap in r²SCAN+rVV10 was typically 35 to 45% narrower than by G₀W₀ in our tests."], "caution": "Some of these results are doubtful; see the notes after them.", "structure": {"cell": {"a": 5.413, "b": 7.914, "c": 13.654, "alpha": 97.12, "beta": 95.99, "gamma": 90.72}, "sites": [["C", "2i", 0.0274, 0.2505, -0.0003], ["C", "2i", 0.0418, 0.2759, 0.1127], ["C", "2i", 0.176, 0.1567, 0.6037], ["C", "2i", 0.2399, 0.7611, 0.0488], ["C", "2i", 0.2514, 0.7864, 0.1618], ["C", "2i", 0.2707, 0.651, 0.5654], ["C", "2i", 0.3122, 0.2852, 0.1574], ["C", "2i", 0.3355, 0.6769, 0.677], ["C", "2i", 0.4399, 0.171, 0.6555], ["H", "2i", 0.0506, 0.6068, 0.8622], ["H", "2i", 0.0556, 0.8295, 0.8616], ["H", "2i", 0.1237, 0.1348, 0.9745], ["H", "2i", 0.0694, 0.6528, 0.5501], ["H", "2i", 0.1265, 0.355, 0.9738], ["H", "2i", 0.0732, 0.2719, 0.623], ["H", "2i", 0.0747, 0.0476, 0.6231], ["H", "2i", 0.1642, 0.6802, 0.1908], ["H", "2i", 0.1653, 0.9043, 0.1901], ["H", "2i", 0.1839, 0.14, 0.5235], ["H", "2i", 0.2634, 0.5726, 0.7121], ["H", "2i", 0.268, 0.7973, 0.7111], ["H", "2i", 0.3367, 0.6449, 0.0246], ["H", "2i", 0.3391, 0.8669, 0.0239], ["H", "2i", 0.3326, 0.5289, 0.5318], ["H", "2i", 0.3509, 0.7523, 0.5301], ["H", "2i", 0.41, 0.168, 0.1371], ["H", "2i", 0.4149, 0.3929, 0.1366], ["H", "2i", 0.4564, 0.7184, 0.3608], ["H", "2i", 0.4546, 0.9441, 0.3605], ["O", "2i", 0.2308, 0.1667, 0.3237], ["O", "2i", 0.2342, 0.4787, 0.3221], ["O", "2i", 0.3181, 0.0496, 0.8155], ["O", "2i", 0.3195, 0.3625, 0.8142], ["S", "2i", 0.3383, 0.3154, 0.2894], ["S", "2i", 0.433, 0.2003, 0.7863]], "relaxed_in": "r²SCAN+rVV10", "starting_structure": "a measured one from the Crystallography Open Database"}, "values": {"sites": {"C1": {"Vzz_1e21_V_per_m2": 0.71, "asymmetry": 0.97}, "C2": {"Vzz_1e21_V_per_m2": 1.23, "asymmetry": 0.66}, "C3": {"Vzz_1e21_V_per_m2": 1.36, "asymmetry": 0.19}, "C4": {"Vzz_1e21_V_per_m2": 1.04, "asymmetry": 0.5}, "C5": {"Vzz_1e21_V_per_m2": 2.05, "asymmetry": 0.4}, "C6": {"Vzz_1e21_V_per_m2": 1.21, "asymmetry": 0.31}, "C7": {"Vzz_1e21_V_per_m2": 1.96, "asymmetry": 0.3}, "C8": {"Vzz_1e21_V_per_m2": 2.28, "asymmetry": 0.38}, "C9": {"Vzz_1e21_V_per_m2": 2.27, "asymmetry": 0.42}, "H1": {"Vzz_1e21_V_per_m2": 2.65, "asymmetry": 0.03, "isotope": "2H", "quadrupole_coupling_size_MHz": 0.183, "highest_NQR_line_MHz": 0.138}, "H2": {"Vzz_1e21_V_per_m2": 2.64, "asymmetry": 0.02, "isotope": "2H", "quadrupole_coupling_size_MHz": 0.183, "highest_NQR_line_MHz": 0.138}, "H3": {"Vzz_1e21_V_per_m2": 2.69, "asymmetry": 0.04, "isotope": "2H", "quadrupole_coupling_size_MHz": 0.186, "highest_NQR_line_MHz": 0.141}, "H4": {"Vzz_1e21_V_per_m2": 2.83, "asymmetry": 0.02, "isotope": "2H", "quadrupole_coupling_size_MHz": 0.195, "highest_NQR_line_MHz": 0.148}, "H5": {"Vzz_1e21_V_per_m2": 2.7, "asymmetry": 0.04, "isotope": "2H", "quadrupole_coupling_size_MHz": 0.187, "highest_NQR_line_MHz": 0.142}, "H6": {"Vzz_1e21_V_per_m2": 2.73, "asymmetry": 0.03, "isotope": "2H", "quadrupole_coupling_size_MHz": 0.189, "highest_NQR_line_MHz": 0.143}, "H7": {"Vzz_1e21_V_per_m2": 2.73, "asymmetry": 0.04, "isotope": "2H", "quadrupole_coupling_size_MHz": 0.188, "highest_NQR_line_MHz": 0.143}, "H8": {"Vzz_1e21_V_per_m2": 2.64, "asymmetry": 0.03, "isotope": "2H", "quadrupole_coupling_size_MHz": 0.183, "highest_NQR_line_MHz": 0.138}, "H9": {"Vzz_1e21_V_per_m2": 2.64, "asymmetry": 0.03, "isotope": "2H", "quadrupole_coupling_size_MHz": 0.183, "highest_NQR_line_MHz": 0.138}, "H10": {"Vzz_1e21_V_per_m2": 2.76, "asymmetry": 0.03, "isotope": "2H", "quadrupole_coupling_size_MHz": 0.191, "highest_NQR_line_MHz": 0.145}, "H11": {"Vzz_1e21_V_per_m2": 2.63, "asymmetry": 0.02, "isotope": "2H", "quadrupole_coupling_size_MHz": 0.182, "highest_NQR_line_MHz": 0.137}, "H12": {"Vzz_1e21_V_per_m2": 2.62, "asymmetry": 0.02, "isotope": "2H", "quadrupole_coupling_size_MHz": 0.181, "highest_NQR_line_MHz": 0.137}, "H13": {"Vzz_1e21_V_per_m2": 2.7, "asymmetry": 0.02, "isotope": "2H", "quadrupole_coupling_size_MHz": 0.187, "highest_NQR_line_MHz": 0.141}, "H14": {"Vzz_1e21_V_per_m2": 2.7, "asymmetry": 0.02, "isotope": "2H", "quadrupole_coupling_size_MHz": 0.187, "highest_NQR_line_MHz": 0.141}, "H15": {"Vzz_1e21_V_per_m2": 2.83, "asymmetry": 0.02, "isotope": "2H", "quadrupole_coupling_size_MHz": 0.196, "highest_NQR_line_MHz": 0.148}, "H16": {"Vzz_1e21_V_per_m2": 2.82, "asymmetry": 0.03, "isotope": "2H", "quadrupole_coupling_size_MHz": 0.195, "highest_NQR_line_MHz": 0.148}, "H17": {"Vzz_1e21_V_per_m2": 2.63, "asymmetry": 0.03, "isotope": "2H", "quadrupole_coupling_size_MHz": 0.182, "highest_NQR_line_MHz": 0.138}, "H18": {"Vzz_1e21_V_per_m2": 2.63, "asymmetry": 0.03, "isotope": "2H", "quadrupole_coupling_size_MHz": 0.182, "highest_NQR_line_MHz": 0.138}, "H19": {"Vzz_1e21_V_per_m2": 2.6, "asymmetry": 0.03, "isotope": "2H", "quadrupole_coupling_size_MHz": 0.18, "highest_NQR_line_MHz": 0.136}, "H20": {"Vzz_1e21_V_per_m2": 2.61, "asymmetry": 0.03, "isotope": "2H", "quadrupole_coupling_size_MHz": 0.18, "highest_NQR_line_MHz": 0.137}, "O1": {"Vzz_1e21_V_per_m2": 12.4, "asymmetry": 0.06, "Vzz_axis": "towards a neighbouring S", "isotope": "17O", "quadrupole_coupling_size_MHz": 7.65, "highest_NQR_line_MHz": 2.29}, "O2": {"Vzz_1e21_V_per_m2": 12.3, "asymmetry": 0.06, "Vzz_axis": "towards a neighbouring S", "isotope": "17O", "quadrupole_coupling_size_MHz": 7.64, "highest_NQR_line_MHz": 2.29}, "O3": {"Vzz_1e21_V_per_m2": 12.4, "asymmetry": 0.07, "Vzz_axis": "towards a neighbouring S", "isotope": "17O", "quadrupole_coupling_size_MHz": 7.66, "highest_NQR_line_MHz": 2.3}, "O4": {"Vzz_1e21_V_per_m2": 12.4, "asymmetry": 0.07, "Vzz_axis": "towards a neighbouring S", "isotope": "17O", "quadrupole_coupling_size_MHz": 7.67, "highest_NQR_line_MHz": 2.3}, "S1": {"Vzz_1e21_V_per_m2": -2.99, "asymmetry": 0.68, "isotope": "33S", "quadrupole_coupling_size_MHz": 5.02, "highest_NQR_line_MHz": 2.7}, "S2": {"Vzz_1e21_V_per_m2": -3.01, "asymmetry": 0.67, "isotope": "33S", "quadrupole_coupling_size_MHz": 5.05, "highest_NQR_line_MHz": 2.71}}}, "ground_state": {"method": "r²SCAN+rVV10", "program": "dft", "energy_above_hull_meV_per_atom": 111, "magnetic_order": "none"}, "notes_on_the_results": {"notes": ["By Löwdin's projections, O1's p orbital along the axis of Vzz holds 1.45 electrons, and the two across it 1.77 each on average; O3's p orbital along the axis of Vzz holds 1.45 electrons, and the two across it 1.77 each on average; O4's p orbital along the axis of Vzz holds 1.45 electrons, and the two across it 1.77 each on average. These counts move charge from anions to cations, so they compare only between sites with like neighbours, and to about 0.03 electron. In our tests such counts followed large changes of a gradient, but not always those of about 10%.", "Where the asymmetry is near 1, Vzz's sign and axis say little.", "The remaining notes are on the crystal's structure and ground state.", "Its volume ends 7% smaller than in the measured structure from which it began. The calculation leaves out thermal and zero-point expansion."]}, "run_times": {"this_property": ["r²SCAN+rVV10 single point with electric field gradients (70 atoms, 80 k-points): 26 s on 16 vCPUs (AMD EPYC).", "r²SCAN+rVV10 single point (70 atoms, 80 k-points): 44 s on 16 vCPUs (AMD EPYC).", "Together these used 19 vCPU-minutes."]}}